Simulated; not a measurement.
{"material": "amorphous Zr₆₇Sc₂₁Hf₁₂ oxynitride with 49% N", "family": "amorphous high-κ oxides", "design": {"base": "Zr", "second": "Hf", "second_percent": 12, "third": "Sc", "third_percent": 21, "fourth": null, "fourth_percent": 0, "nitrogen": 49}, "nominal_atomic_percent": {"Hf": 4.76, "N": 29.57, "O": 30.78, "Sc": 8.33, "Zr": 26.57}, "method": "One cell of this glass, which learned potentials quenched from the melt and DFT then relaxed. One cell's values scatter about the glass's. Springs kept the hot anions from pairing. So fast a quench leaves more disorder than a real glass has, and the composition may really crystallise or unmix. VASP then calculated the cells in r²SCAN+rVV10 at one k-point, without spin. A cell counts as relaxed if no force is over 0.15 eV/Å. A learned potential proposes how the ions follow a strain or a field, and directions in which it slides are pinned. That can leave one cell's modulus a fifth too high. The moduli are Voigt's averages, an upper bound. Neighbours are counted within 1.32 times the cation's usual distance to its three nearest anions, and their means are over the cations. The mean bond length averages each kind of bond's median. The formation energy is from the elements' crystals and molecules, whose runs had their own cutoff and k-meshes, with no correction. The electrons' responses are plain r²SCAN's. The spectrum is of independent electrons on a finer mesh, with the empty bands raised by HSE06's shift. Tauc's line is fitted where α is 30,000 to 200,000 per cm, and no gap is given where it ends well below the cells' lowest transitions. The index is at 633 nm, from ε∞ in a finite field, with that spectrum's dispersion.", "check_against_measurements": {"summary": "Against measurements on dense films and bulk glasses of oxides and oxynitrides, this method's mean error, and its root-mean-square error in a change, were: density 1% low and 5% (45 cases); Young's modulus 18% low and 21% (29 cases); index 1% high and 3% (34 cases); dielectric constant κ 3% low and 37% (76 cases); Tauc gap 13% low and 23% (31 cases, and 1 with no value). Over amorphous materials of all sorts, they were 1% high and 2% for 50 bond lengths, and 1% high and 13% for 53 coordination numbers. No formation energy or thermal conductivity was compared.", "properties": {"density": {"bar": "met", "least_change_taken_as_resolved": "12%"}, "Young's modulus": {"bar": "missed, with an error in a change of 21% (23% among films), against a bar of 11% and 64% for predicting no change", "least_change_taken_as_resolved": "26%"}, "refractive index": {"bar": "missed, with an error in a change of 4.1% among films, against a bar of 3.5% and 19% for predicting no change", "least_change_taken_as_resolved": "7%"}, "dielectric constant κ": {"bar": "missed, with an error in a change of 37% (45% among films), against a bar of 15% and 90% for predicting no change", "least_change_taken_as_resolved": "57%"}, "Tauc gap": {"bar": "missed, with an error in a change of 23%, against a bar of 9% and 39% for predicting no change", "least_change_taken_as_resolved": "26%"}, "mean bond length": {"bar": "missed, with an error in a change of 2.7% among films, against a bar of 2% and 22% for predicting no change", "least_change_taken_as_resolved": "4%"}, "mean coordination number": {"bar": "missed, with an error in a change of 13% (15% among films), against a bar of 10% and 69% for predicting no change", "least_change_taken_as_resolved": "17%"}}}, "known_limit": "In the comparison with measurements, five of nine films with much La or Zr had a calculated κ of 1.6 to 1.8 times the measured one, though two of LaLuO₃ had a third too little. So a rise in κ that comes from adding either may not be real.", "atoms_in_the_cell": {"Hf": 5, "N": 30, "O": 31, "Sc": 8, "Zr": 27}, "density_g_per_cm3": 5.816, "youngs_modulus_gpa": 137.88, "mean_coordination": 5.85, "mean_bond_length_angstrom": 2.163, "formation_energy_ev_per_atom": -2.644, "static_dielectric_constant": 36.147, "refractive_index": 2.593, "tauc_gap_ev": 2.882, "bulk_modulus_gpa": 133.247, "shear_modulus_gpa": 51.931, "electronic_dielectric_constant": 6.206, "hse06_gap_between_levels_at_gamma_ev": 3.107, "failures": [], "structure_from_the_learned_potential": {"cubic_cell_side_angstrom": 10.974, "positions_angstrom": {"Hf": [[9.095, 9.071, 3.416], [8.141, 4.327, 10.514], [10.588, 10.839, 6.619], [7.484, 4.894, 5.869], [9.777, 5.497, 7.921]], "N": [[1.956, 9.055, 3.77], [4.668, 3.112, 0.102], [2.031, 9.079, 0.731], [10.317, 10.155, 2.188], [0.437, 3.934, 4.117], [6.752, 3.061, 6.393], [10.011, 9.12, 7.998], [0.648, 5.712, 8.821], [10.326, 6.692, 6.19], [6.967, 9.377, 7.011], [2.433, 6.979, 6.547], [0.719, 1.728, 7.465], [1.774, 0.434, 9.789], [5.771, 0.6, 5.579], [4.361, 0.474, 0.378], [5.134, 6.906, 2.036], [4.037, 4.558, 7.306], [0.485, 1.055, 4.612], [7.768, 6.327, 7.361], [3.578, 5.474, 10.225], [10.06, 9.347, 5.254], [9.978, 7.187, 2.792], [4.534, 8.274, 5.238], [1.765, 10.003, 6.544], [4.438, 1.926, 8.001], [9.363, 4.016, 6.535], [9.056, 6.117, 9.908], [4.788, 8.449, 10.589], [7.716, 8.16, 1.895], [6.284, 5.337, 9.945]], "O": [[0.488, 6.786, 0.412], [10.137, 8.908, 10.667], [7.638, 7.986, 4.615], [1.854, 3.742, 1.68], [3.613, 4.413, 4.587], [7.288, 5.204, 1.454], [6.944, 0.337, 9.258], [4.815, 7.134, 7.828], [6.968, 2.951, 9.256], [5.164, 9.62, 2.909], [7.128, 10.885, 0.915], [9.127, 1.416, 5.917], [3.086, 1.452, 5.682], [4.044, 10.24, 8.286], [1.544, 3.175, 10.047], [6.754, 2.867, 3.482], [5.991, 5.817, 4.845], [9.672, 0.429, 10.611], [8.35, 5.119, 3.983], [2.388, 7.911, 9.17], [9.781, 4.297, 0.977], [1.198, 6.569, 4.097], [0.444, 1.584, 0.846], [2.366, 1.244, 2.59], [7.75, 2.505, 0.771], [9.598, 3.457, 9.201], [7.723, 10.639, 3.756], [2.611, 6.669, 2.151], [9.418, 0.758, 8.231], [9.34, 2.019, 3.001], [7.54, 8.487, 10.174]], "Sc": [[5.814, 0.119, 7.665], [10.904, 2.718, 5.783], [8.276, 3.641, 2.448], [0.492, 4.772, 10.901], [8.843, 0.711, 1.535], [2.177, 4.881, 3.313], [5.268, 5.087, 0.75], [0.348, 7.768, 9.404]], "Zr": [[0.453, 10.45, 0.539], [3.572, 8.612, 7.091], [2.806, 2.113, 0.515], [9.184, 7.303, 0.62], [3.391, 10.082, 10.32], [0.925, 8.145, 5.543], [8.705, 8.2, 6.541], [0.112, 1.799, 9.488], [7.441, 1.513, 4.685], [0.479, 2.246, 2.822], [3.236, 7.244, 0.202], [6.228, 9.607, 5.001], [6.929, 6.602, 3.019], [8.709, 10.038, 9.356], [2.551, 0.813, 7.662], [6.096, 9.117, 1.056], [0.921, 7.876, 2.313], [4.957, 3.811, 9.089], [2.192, 0.16, 4.346], [2.623, 5.882, 8.42], [8.37, 2.492, 7.68], [4.197, 5.936, 5.8], [6.546, 7.096, 8.959], [3.855, 8.202, 3.306], [6.147, 1.444, 10.844], [4.626, 2.702, 6.11], [10.315, 5.692, 4.396]]}}, "structure_relaxed_by_dft": {"cubic_cell_side_angstrom": 10.976, "positions_angstrom": {"Hf": [[9.109, 9.104, 3.379], [8.016, 4.416, 10.499], [10.623, 10.82, 6.567], [7.559, 4.683, 5.81], [9.751, 5.433, 7.9]], "N": [[2.015, 9.041, 3.769], [4.657, 3.201, 0.208], [1.863, 9.128, 0.714], [10.3, 10.263, 2.205], [0.537, 3.894, 4.125], [6.776, 2.913, 6.492], [9.958, 9.062, 8.006], [0.571, 5.67, 8.897], [10.406, 6.659, 6.207], [7.023, 9.383, 6.975], [2.487, 6.991, 6.514], [0.785, 1.74, 7.477], [1.748, 0.39, 9.807], [5.75, 0.56, 5.552], [4.388, 0.51, 0.268], [5.02, 6.399, 2.668], [4.013, 4.582, 7.288], [0.503, 1.0, 4.617], [7.83, 6.235, 7.242], [3.43, 5.44, 10.152], [10.091, 9.315, 5.233], [10.067, 7.233, 2.872], [4.538, 8.303, 5.166], [1.771, 9.989, 6.524], [4.428, 1.942, 8.078], [9.4, 3.918, 6.562], [8.843, 6.252, 9.8], [4.522, 8.318, 0.2], [7.738, 8.072, 1.797], [6.176, 5.417, 9.97]], "O": [[0.496, 6.785, 0.374], [9.953, 8.834, 10.706], [7.661, 8.044, 4.568], [1.85, 3.772, 1.654], [3.679, 4.309, 4.637], [7.274, 5.289, 1.429], [7.115, 0.633, 9.029], [4.89, 7.184, 7.846], [6.885, 3.087, 9.29], [5.39, 9.474, 2.854], [7.146, 0.032, 0.751], [9.132, 1.333, 5.933], [3.119, 1.415, 5.72], [4.083, 10.181, 8.36], [1.599, 3.146, 10.046], [6.896, 3.083, 3.733], [6.13, 5.837, 5.05], [9.614, 0.469, 10.601], [8.453, 5.173, 3.965], [2.24, 7.921, 9.096], [9.736, 4.688, 0.94], [1.312, 6.516, 4.088], [0.414, 1.639, 0.831], [2.42, 1.239, 2.581], [7.726, 2.61, 0.791], [9.517, 3.433, 9.262], [7.752, 10.713, 3.646], [2.581, 6.689, 2.021], [9.562, 0.7, 8.226], [9.385, 2.121, 2.96], [7.134, 8.77, 9.942]], "Sc": [[5.828, 0.083, 7.632], [10.935, 2.69, 5.798], [8.286, 3.713, 2.446], [0.645, 4.727, 10.943], [8.827, 0.767, 1.553], [2.295, 4.858, 3.305], [5.142, 5.236, 0.809], [0.147, 7.783, 9.353]], "Zr": [[0.335, 10.455, 0.492], [3.657, 8.592, 7.064], [2.83, 2.103, 0.528], [9.263, 6.982, 0.761], [3.358, 10.042, 10.384], [0.994, 8.146, 5.515], [8.721, 8.16, 6.481], [0.128, 1.792, 9.478], [7.462, 1.491, 4.741], [0.523, 2.207, 2.835], [2.847, 7.203, 0.041], [6.215, 9.588, 4.942], [6.951, 6.56, 3.152], [8.672, 10.052, 9.328], [2.576, 0.777, 7.692], [6.255, 9.198, 0.93], [0.962, 7.948, 2.337], [4.844, 3.928, 9.13], [2.247, 0.132, 4.357], [2.5, 5.854, 8.305], [8.308, 2.342, 7.836], [4.255, 5.936, 5.721], [6.718, 7.031, 8.855], [3.954, 8.134, 3.128], [6.133, 1.574, 10.754], [4.613, 2.704, 6.162], [10.431, 5.674, 4.418]]}}, "run_times": ["melt and quench on the learned potential PET-MAD-S 1.6 (with VASP's single points, to correct its pressure), 6 runs (96 to 101 atoms): 3,348 to 11,970 s each on 4 vCPUs (AMD EPYC, Intel Xeon).", "r²SCAN+rVV10 relaxation in VASP, 6 runs (96 to 101 atoms): 837 to 2,851 s each on 16 vCPUs (AMD EPYC, Intel Xeon).", "r²SCAN response to a field in VASP, 4 runs (98 to 101 atoms): 1,474 to 3,246 s each on 16 vCPUs (AMD EPYC, Intel Xeon).", "r²SCAN+rVV10 force constants in VASP, 4 runs (98 to 101 atoms): 669 to 1,084 s each on 16 vCPUs (AMD EPYC, Intel Xeon).", "r²SCAN+rVV10 elastic constants in VASP, 6 runs (96 to 101 atoms): 844 to 1,454 s each on 16 vCPUs (AMD EPYC).", "HSE06 levels in VASP, 4 runs (98 to 101 atoms): 324 to 378 s each on 16 vCPUs (AMD EPYC, Intel Xeon).", "r²SCAN optical spectrum in VASP, 4 runs (98 to 101 atoms): 1,070 to 1,193 s each on 16 vCPUs (AMD EPYC)."]}